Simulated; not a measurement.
{"formula": "BaPd5As2", "space_group": "Immm", "property": "optical response and colour of a metal", "method": {"name": "r²SCAN", "program": "dft", "known_error": "In our tests on 21 metals, its reflectance near 633 nm missed the measured one by 4 percentage points in the median, but by 19 to 28 in copper, TiN and AuAl₂, and in an earlier test by 38 in VN."}, "notes": ["The spectrum is that of independent particles, without local fields or spin–orbit coupling. The free electrons' damping isn't calculated, but taken as 0.1 eV. The transitions between bands are smeared by 0.1 eV, and their lifetimes, which would smooth peaks and dips, are left out.", "A reflectance is a flat surface's at normal incidence, and the colour is that of its mirror reflection in daylight. They and ε are means over polarisations. The film is free-standing and has that mean ε, and the sunlight is AM1.5G. The sphere is far smaller than the wavelength, and a value for a range is a mean over photon energy.", "The lowest plasmon is taken as the first energy at which ε₁ rises through zero with an ε₂ under 2, or under 5 if that zero is sharp. The strongest peak of energy loss can lie far higher. Over 8 eV ε₁ often grazes zero, so the plasmon can be many eV wide, and another zero could have counted. Its energy hasn't been tested against measurement."], "values": {"unscreened_plasma_energy_of_free_electrons_eV": 3.16, "least_unscreened_plasma_energy_over_polarisations_eV": 2.54, "polarisation_of_plasmon_and_onset": "along b", "lowest_plasmon_eV": 18.76, "interband_onset_eV": null, "reflectance_percent": {"450 nm": 43, "550 nm": 44, "633 nm": 44, "650 nm": 44}, "permittivity_at_633_nm": {"ε1": 2.5, "ε2": 13}, "interband_ε2": {"0.5 eV": 71, "0.75 eV": 29, "1 eV": 19, "1.25 eV": 14, "1.5 eV": 13, "2 eV": 13, "3 eV": 10, "5 eV": 4.9}, "colour_CIELAB": {"L*": 72, "a*": -1, "b*": 1, "C*": 2}, "sunlight_absorbed_by_an_opaque_piece_percent": 48, "daylight_through_a_10_nm_film_percent": 33, "width_of_hyperbolic_range_eV": 0.0, "absorption_of_a_small_sphere_in_water_um2_per_um3": {"400 to 700 nm": 20, "700 to 1350 nm": 8.6}, "mean_interband_ε2_from_800_to_2500_nm": 25}, "structure": {"cell": {"a": 4.216, "b": 7.186, "c": 9.997}, "sites": [["Ba", "2a", 0, 0, 0], ["Pd", "2d", 0.5, 0, 0.5], ["Pd", "8l", 0, 0.1895, 0.3424], ["As", "4j", 0.5, 0, 0.2603]], "relaxed_in": "r²SCAN", "starting_structure": "a calculated one from the Open Quantum Materials Database"}, "ground_state": {"method": "r²SCAN", "program": "dft", "energy_above_hull_meV_per_atom": 27, "magnetic_order": "none"}, "notes_on_the_results": {"notes": ["The DFT code found the electrons' ground state again for the spectrum, with its own PAW datasets, at the structure that an earlier build had relaxed. The spectrum's ε₁ includes, at each photon energy, the part from the empty bands above those that are summed, and from the atoms' cores where their datasets allow that.", "The free electrons' plasma energy is 3.16 eV (3.2 along a, 3.6 along b and 2.5 along c). The plasmon is given for light polarised along b, where the crystal conducts best. That polarisation's ε₁ first rises through zero at 1.97 eV, but with an ε₂ of 10 that is too damped to count as a plasmon. The lowest zero that is sharp, or has little loss, is the plasmon at 18.76 eV.", "For light polarised along b, the ε₂ of the transitions between bands is already over 1 at 0.3 eV, the lowest energy that is looked at, so no onset is given. A clear window, in which it stays under 1 just above the plasmon, is looked for only where the plasmon lies under 5 eV.", "At 633 nm, by axis, ε is 4.6 + 13i along a, −0.15 + 11i along b and 3.1 + 15i along c. Depending on the polarisation, it reflects 42% along a, 43% along b and 46% along c, a contrast of 4 points.", "The absorption of a small sphere of it in water has no strong, clear peak between 0.5 and 5 eV, but rises to 58 μm² per μm³ by 5 eV. The sphere's plasmon needs ε₁ near −3.5 and a small ε₂.", "From 2.32 eV to 4.19 eV, ε₁ is negative for one polarisation and positive for another, and that is the widest of several such stretches. But to count as hyperbolic it has to be larger in size than ε₂ in both, and no such range is 0.05 eV wide. Within that stretch it comes nearest at 3.70 eV, where ε is −0.72 + 8.1i along a, −1.2 + 7.4i along b and 0.99 + 6.1i along c.", "ε₁ only grazes zero at the plasmon of 18.76 eV, so a small change in ε₁ would remove that crossing. From 18.74 eV, where it turns negative, up to the plasmon, it stays within 0.01 of zero."]}, "run_times": {"this_property": ["r²SCAN single point with independent-particle optics (8 atoms, 360 k-points, 76 empty bands, k·p interpolation between the k-points): 29 s on 16 vCPUs (Intel Xeon)."]}}